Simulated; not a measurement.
{"formula": "Mg6Ni", "space_group": "P-1", "property": "electric field gradients and quadrupole couplings", "method": {"name": "r²SCAN", "program": "our DFT code", "known_error": "In our tests on 74 crystals, 83 quadrupole couplings of various elements lay typically 10% from the measured ones, and within 25% four times in five, though small ones can be far off."}, "notes": ["The gradients are for atoms at rest. Vzz is the tensor's principal value of largest size. A coupling is the size of eQVzz/h, for the isotope's tabulated quadrupole moment Q (Stone, IAEA, INDC(NDS)-0833, 2021). A site's number counts its element's sites in the structure's order.", "The gradient at Ni is less sure than the known error says. In our repeats of gradients over 0.3 × 10²¹ V/m² that passed our other checks, our DFT code's and VASP's sizes differed by over a quarter at 17 of 48 sites of Ni and 12 of 44 of Ir, against 4% of all others."], "caution": "Some of these results are doubtful; see the notes after them.", "values": {"sites": {"Mg1": {"Vzz_1e21_V_per_m2": -0.7, "asymmetry": 0.33, "Vzz_axis": "towards a neighbouring Ni", "isotope": "25Mg", "quadrupole_coupling_size_MHz": 3.34, "highest_NQR_line_MHz": 0.983}, "Mg2": {"Vzz_1e21_V_per_m2": -0.46, "asymmetry": 0.06, "Vzz_axis": "towards a neighbouring Ni", "isotope": "25Mg", "quadrupole_coupling_size_MHz": 2.21, "highest_NQR_line_MHz": 0.663}, "Mg3": {"Vzz_1e21_V_per_m2": 0.69, "asymmetry": 0.24, "Vzz_axis": "at 88° to its shortest bond (to Ni)", "isotope": "25Mg", "quadrupole_coupling_size_MHz": 3.31, "highest_NQR_line_MHz": 0.98}, "Mg4": {"Vzz_1e21_V_per_m2": 0.71, "asymmetry": 0.32, "Vzz_axis": "at 87° to its shortest bond (to Ni)", "isotope": "25Mg", "quadrupole_coupling_size_MHz": 3.42, "highest_NQR_line_MHz": 1.01}, "Mg5": {"Vzz_1e21_V_per_m2": -0.71, "asymmetry": 0.43, "Vzz_axis": "towards a neighbouring Ni", "isotope": "25Mg", "quadrupole_coupling_size_MHz": 3.4, "highest_NQR_line_MHz": 0.987}, "Mg6": {"Vzz_1e21_V_per_m2": -0.65, "asymmetry": 0.6, "Vzz_axis": "towards a neighbouring Ni", "isotope": "25Mg", "quadrupole_coupling_size_MHz": 3.14, "highest_NQR_line_MHz": 0.888}, "Ni": {"Vzz_1e21_V_per_m2": -0.65, "asymmetry": 0.28, "isotope": "61Ni", "quadrupole_coupling_size_MHz": 2.55, "highest_NQR_line_MHz": 1.29}}}, "structure": {"cell": {"a": 5.645, "b": 5.69, "c": 8.699, "alpha": 80.72, "beta": 87.36, "gamma": 84.75}, "sites": [["Mg", "2i", 0.0576, 0.2726, 0.2526], ["Mg", "2i", 0.1596, 0.8046, 0.1248], ["Mg", "2i", 0.1926, 0.3324, 0.5879], ["Mg", "2i", 0.2992, 0.8378, 0.4715], ["Mg", "2i", 0.3086, 0.3866, 0.934], ["Mg", "2i", 0.4166, 0.9155, 0.8055], ["Ni", "2i", 0.4344, 0.473, 0.3204]], "relaxed_in": "r²SCAN", "starting_structure": "a calculated one from the Open Quantum Materials Database"}, "ground_state": {"method": "r²SCAN", "program": "our DFT code", "energy_above_hull_meV_per_atom": 31, "magnetic_order": "none"}, "notes_on_the_results": {"notes": ["At Mg2, a coarser mesh of k-points changes the gradient by 5%.", "At Ni, a coarser mesh of k-points may change the gradient by up to a quarter, or by 0.04 × 10²¹ V/m² where it is small."]}, "run_times": {"this_property": ["Our DFT code, r²SCAN single point with electric field gradients, 2 runs (14 atoms): 25 s (360 k-points) and 42 s (726 k-points) on 16 vCPUs (AMD EPYC)."]}}